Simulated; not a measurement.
{"formula": "K2UO4", "space_group": "I4/mmm", "property": "lattice thermal conductivity", "of": {"temperature_K": 600}, "method": {"name": "the phonons' Boltzmann equation by relaxation times, with three-phonon and isotope scattering, and wave-like tunnelling between branches, on forces from r²SCAN", "program": "The DFT code and phono3py 4.13, with our own scripts for the force constants", "known_error": "In our tests near 300 K, some in PBEsol, crystals that were too anharmonic for this method or had imaginary modes came out at 0.3 to 4 times the measured value."}, "notes": ["An element's sites are numbered in the order in which the structure lists them.", "Wavevectors q are in the reciprocal axes of the conventional cell.", "The vibrations are calculated without spin–orbit coupling, which can shift them with such heavy atoms.", "The remaining notes are on the crystal's structure and ground state.", "Where empty 5f levels set the gap, that in r²SCAN can be far narrower than a hybrid functional's, and we haven't tested it against measurement.", "With spin–orbit coupling a gap in r²SCAN is usually too narrow, so it needn't be nearer the real one than the gap without."], "caution": "Some of these results are doubtful; see the notes after them.", "structure": {"cell": {"a": 4.34, "c": 13.2}, "sites": [["K", "4e", 0, 0, 0.3491], ["U", "2a", 0, 0, 0], ["O", "4c", 0, 0.5, 0], ["O", "4e", 0, 0, 0.146]], "relaxed_in": "r²SCAN", "starting_structure": "a measured one from the Crystallography Open Database"}, "values": {"conductivity_W_per_m_K": null}, "ground_state": {"method": "r²SCAN", "program": "dft", "energy_above_hull_meV_per_atom": 0, "magnetic_order": "none"}, "notes_on_the_results": {"notes": ["The conductivity isn't settled, since the fitted force constants give imaginary phonons, among them one of 8i cm⁻¹ at q = (1/2, 1/2, 0) (in the Brillouin zone of I4/mmm), with 90% of its kinetic energy on O (58% on O2 and 32% on O1), which may be the fit's error or a real instability.", "With the imaginary modes simply left out, phono3py gives 1.4 W/(m K) at 600 K, as a mean over directions, with principal values from 1.2 to 1.5. That is by relaxation times and tunnelling, and without four-phonon scattering. It may be far off, and counts as no value. In our test in DFT, five real crystals with modes of up to 110i cm⁻¹ came out at 0.3 to 1.9 times their measured conductivities.", "Its harmonic spectrum, by frozen waves, leaves it unsettled whether any mode is imaginary. The lowest came out at 8i cm⁻¹ at q = (1/2, 1/2, 0)."]}, "run_times": {"this_property": ["Drawing of randomly displaced supercells: 1 s on 4 vCPUs (Intel Xeon).", "r²SCAN single point, 102 runs: from 15 s (21 atoms, 2×2×2 k-mesh) to 74 s (35 atoms, 12 k-points) on 4 vCPUs (AMD EPYC), summing to 66 min.", "r²SCAN DFPT permittivity and Born charges with their ground state (7 atoms, 147 k-points, 256-point k-mesh for the field's response in a reduced basis, 576-point k-mesh for the sum of the electric susceptibility): 3.3 min on 4 vCPUs (AMD EPYC).", "phono3py, harmonic phonons, after a fit of force constants to given forces (7 atoms, 1,690 q-points): 15 s on 16 vCPUs (AMD EPYC).", "phono3py, phonon Boltzmann transport by relaxation times with three-phonon scattering, after a fit of force constants to given forces (7 atoms, 1,690 q-points): 2.5 min on 16 vCPUs (AMD EPYC).", "Together these used 5.4 vCPU-hours."]}}